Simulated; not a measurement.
{"formula": "IrOF2", "space_group": "Pca2_1", "property": "Mössbauer parameters", "of": {"nucleus": "193Ir"}, "method": {"name": "r²SCAN+rVV10", "program": "dft", "known_error": "These runs use the DFT code's usual PAW data, as the ground state did."}, "notes": ["The hyperfine field rests on the calculated magnetic order, leaves out its orbital and dipolar parts, which can be as large, and isn't given as a value. It has hardly been tested at this nucleus, and may be several times off.", "Spin–orbit coupling is left out, which can move the gradients at and beside Ir. In our tests it moved some heavy elements' by next to nothing, and Bi's in Bi₂Se₃ by over half.", "The gradients are those of the magnetic state, whose order, uneven filling of the orbitals or slight distortion can give a site a gradient or an asymmetry that the structure's symmetry forbids.", "The gradient at Ir depends on how its open d shell is filled, which spin–orbit coupling, left out here, can change. In our tests on four salts of Fe with nearly degenerate d orbitals, the splittings were mostly 1.6 to 3 times too large.", "The remaining notes are on the crystal's structure and ground state.", "Without a U, r²SCAN+rVV10 can turn an insulating oxide or halide with moments into a metal.", "The magnetic orders were compared without spin–orbit coupling, which is strong on Ir, and can change which is lowest.", "r²SCAN+rVV10 can give a metal moments that are too large, or that the real one lacks, and can choose the wrong order."], "caution": "The crystal's structure or ground state is in some doubt; see the notes after the results.", "values": {"sites": {"Ir": {"isomer_shift_mm_per_s": -1.45, "quadrupole_splitting_mm_per_s": -1.85, "Vzz_1e21_V_per_m2": -11.1, "asymmetry": 0.7, "Vzz_axis": "at 24° to its shortest bond (to F)", "contact_hyperfine_field_T": null}}}, "structure": {"cell": {"a": 4.922, "b": 7.425, "c": 4.924}, "sites": [["Ir", "4a", 0.0098, 0.1593, 0], ["O", "4a", 0.1529, 0.0684, 0.3488], ["F", "4a", 0.1429, 0.3832, 0.1148], ["F", "4a", 0.1581, 0.7425, 0.1581]], "relaxed_in": "r²SCAN+rVV10", "starting_structure": "a calculated one from the Open Quantum Materials Database"}, "ground_state": {"method": "r²SCAN+rVV10", "program": "dft", "energy_above_hull_meV_per_atom": 43, "magnetic_order": "ferromagnetic", "kind_of_order_is_decided_in_this_method": false}, "notes_on_the_results": {"notes": ["The parameters are for atoms at rest. Velocities are for the γ ray of 73 keV. The splitting has the sign of eQVzz, for the ground level's tabulated quadrupole moment Q of +751 mb (Stone, IAEA, INDC(NDS)-0833, 2021).", "At Ir the calculation gives a contact hyperfine field of −25.4 T, counted as positive along the crystal's net spin moment.", "By Löwdin's projections in the DFT code, Ir's d orbitals hold 6.92 electrons, and dxy + dx²−y² − (dxz + dyz)/2 − dz² is −0.10, with z along the axis of Vzz. These counts move charge from anions to cations, so they compare only between sites with like neighbours, and to about 0.03 electron. A positive imbalance makes Vzz more positive, but uneven p orbitals, which aren't counted, often outweigh it.", "The isomer shift is against Ir metal, from the density at the nucleus by a straight line that is fitted to the measured shifts of 7 sites. So few sites make the known error itself unsure, and five of them are complex ions, which we calculated in salts of our own choice.", "The remaining notes are on the crystal's structure and ground state.", "The magnetic order is undecided, since the lowest states are too close to rank with confidence."]}, "run_times": {"this_property": ["r²SCAN+rVV10 single point with electric field gradients (16 atoms, 972 k-points, spin-polarised): 2.4 min on 16 vCPUs (Intel Xeon).", "r²SCAN+rVV10 single point with electric field gradients on a coarser k-mesh as a check (16 atoms, 490 k-points, spin-polarised): 2.0 min on 4 vCPUs (Intel Xeon).", "r²SCAN+rVV10 single point (16 atoms, 480 k-points, spin-polarised): 74 s on 16 vCPUs (AMD EPYC).", "Together these used 66 vCPU-minutes."]}}